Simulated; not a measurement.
{"formula": "Pt6CuAl", "space_group": "P4/mmm", "property": "Bader charges", "method": {"name": "r²SCAN, with Bader's analysis of the density", "program": "our DFT code", "known_error": "In our tests on over 100 crystals, our DFT code's and VASP's mean charges of an element differed by 0.01 e in the median, and by about 0.3 e at most, in perchlorates, where our DFT code's match a calculation with all the electrons."}, "notes": ["Sites are numbered by element in the order of the structure's list, and are given only where an element's atoms differ by 0.05 e or more.", "A Bader charge is not an oxidation state: in a salt it's usually smaller, and in an alloy it also counts how the atoms share the space.", "Our own script averages the atoms' charges, and gives any maximum of the density on a bond between two like atoms of a non-metal or metalloid to those atoms.", "Electrons between the atoms, as in an electride, count as an atom's unless the density has a maximum there.", "The values leave out spin–orbit coupling."], "structure": {"cell": {"a": 3.878, "c": 7.759}, "sites": [["Pt", "1a", 0, 0, 0], ["Pt", "1b", 0, 0, 0.5], ["Pt", "4i", 0, 0.5, 0.251], ["Cu", "1c", 0.5, 0.5, 0], ["Al", "1d", 0.5, 0.5, 0.5]], "relaxed_in": "r²SCAN", "starting_structure": "a calculated one from the Alexandria database"}, "values": {"mean_charges_e": {"Pt": -0.45, "Cu": 0.49, "Al": 2.23}, "charges_of_unlike_sites_e": {"Pt1": -0.21, "Pt2": -0.67, "Pt3": -0.46}, "mean_basin_volumes_Å3": {"Pt": 17.0, "Cu": 10.1, "Al": 4.8}}, "ground_state": {"method": "r²SCAN", "program": "our DFT code", "energy_above_hull_meV_per_atom": 25, "magnetic_order": "none"}, "run_times": {"this_property": ["Our DFT code, r²SCAN single point with Bader charges (8 atoms, 810 k-points): 28 s on 4 vCPUs (AMD EPYC)."]}}